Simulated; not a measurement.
{"formula": "K2TlAcO4", "space_group": "P2/m", "property": "effective masses", "method": {"name": "r²SCAN without spin–orbit coupling or phonons, as the bare bands' conductivity masses, averaged over each edge's carriers at 300 K", "program": "The DFT code and BoltzTraP2 26.3.1"}, "notes": ["A carrier's mass is the harmonic mean over directions.", "The distance to the next band is the least at one k-point, among the states within 0.1 eV of the edge.", "Spin–orbit coupling on its heavy atoms can change the masses markedly.", "Coordinates of k are in the reciprocal axes of the conventional cell.", "The remaining notes are on the crystal's structure and ground state.", "With spin–orbit coupling a gap in r²SCAN is usually too narrow, so it needn't be nearer the real one than the gap without."], "caution": "Some of these results are doubtful; see the notes after them.", "structure": {"cell": {"a": 6.168, "b": 3.701, "c": 6.633, "beta": 108.88}, "sites": [["K", "1a", 0, 0, 0], ["K", "1e", 0.5, 0.5, 0], ["Tl", "1f", 0, 0.5, 0.5], ["Ac", "1g", 0.5, 0, 0.5], ["O", "2m", 0.2181, 0, 0.7024], ["O", "2n", 0.2516, 0.5, 0.2974]], "relaxed_in": "r²SCAN", "starting_structure": "a calculated one from the Alexandria database"}, "values": {"electron_mass_mₑ": 0.36, "electron_masses_by_direction_mₑ": {"along b": 0.32, "at 2° from a": 0.33, "at 2° from the normal to the ab plane": 0.46}, "electron_density_of_states_mass_mₑ": 0.36, "effective_density_of_conduction_states_at_300_K_per_cm3": 5.3e+18, "conduction_bottom_at": "Γ", "distance_to_the_next_conduction_band_eV": 3.49, "hole_mass_mₑ": 2.6, "hole_masses_by_direction_mₑ": {"along a": 2.0, "along b": 2.1, "normal to the ab plane": 5.4}, "hole_density_of_states_mass_mₑ": 2.6, "effective_density_of_valence_states_at_300_K_per_cm3": 1e+20, "valence_top_at": "zone-boundary point k = (0.5, 0.5, −0.5)", "distance_to_the_next_valence_band_eV": 0.01}, "ground_state": {"method": "r²SCAN", "program": "dft", "energy_above_hull_meV_per_atom": 62, "magnetic_order": "none"}, "notes_on_the_results": {"notes": ["The gap of these bands, 1.04 eV, is well under HSE06's with spin–orbit coupling, 1.76, so their edges may be other states than the real ones, or have other shapes.", "The remaining notes are on the crystal's structure and ground state.", "At its size, the gap in r²SCAN is typically 20 to 40% too narrow, by our tests, and can be under half the real one."], "on_the_method": {"known_error": "These bands' gap is far from HSE06's, which our tests don't cover, and a light band's mass can then be off by a factor of two or more."}}, "run_times": {"this_property": ["r²SCAN single point with band energies (8 atoms, 60 k-points, bands at 110 k-points): 17 s on 4 vCPUs (Intel Xeon).", "r²SCAN single point with band energies, 4 runs (8 atoms, 60 k-points): from 10 s (bands at 297 k-points) to 18 s (bands at 320 k-points) on 16 vCPUs (Intel Xeon), summing to 50 s.", "BoltzTraP2, band interpolation and Boltzmann transport (8 atoms, 4 bands, 621 irreducible k-points): 8 s on 4 vCPUs (AMD EPYC).", "Together these used 15 vCPU-minutes."]}}